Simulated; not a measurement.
{"formula": "KBa2P5O15", "space_group": "Pc", "property": "piezoelectric response", "method": {"name": "r²SCAN, from the Berry phases and stresses of strained cells, the Born charges and the vibrations at Γ, at 0 K", "program": "dft", "known_error": "In our tests of r²SCAN on three crystals like wurtzite, d₃₃ was 2 to 20% from the measured one, and a soft crystal's coefficients, or those whose electrons' and atoms' parts largely cancel, can be much further off."}, "notes": ["The coefficients are the independent ones of one domain, in Voigt's notation, with x along a and y in the plane of a and b. e is for a held strain, and d for a free crystal. Both change sign in the inverted crystal.", "The remaining notes are on the crystal's structure and ground state.", "The gap in r²SCAN is typically 20 to 30% too narrow, by our tests."], "caution": "Some of these results are doubtful; see the notes after them.", "values": {"largest_longitudinal_e_C_per_m2": 0.32, "largest_longitudinal_d_pC_per_N": null, "largest_shear_d_pC_per_N": null, "size_of_hydrostatic_d_pC_per_N": 2.9, "largest_longitudinal_g_mV_m_per_N": null, "largest_thickness_coupling_k2_percent": null, "largest_shear_thickness_coupling_k2_percent": null, "largest_clamped_film_e31f_C_per_m2": 0.36, "largest_harvesting_figure_GPa": null, "e_C_per_m2": {"e11": -0.03, "e12": -0.3, "e13": 0.2, "e15": 0.03, "e24": 0.01, "e26": -0.05, "e31": 0.09, "e32": -0.08, "e33": -0.31, "e35": -0.02}, "d_pC_per_N": null, "elastic_constants_GPa": {"C11": 72.5, "C12": 25.9, "C13": 34.7, "C22": 65.3, "C23": 31.7, "C33": 57.9, "C44": 20.0, "C55": 26.2, "C66": 24.3, "C15": 1.8, "C25": 0.0, "C35": 7.3, "C46": 3.6}}, "structure": {"cell": {"a": 8.651, "b": 7.33, "c": 13.798, "beta": 128.36}, "sites": [["K", "2a", 0, 0.1435, 0.0025], ["Ba", "2a", 0.1784, 0.336, 0.3782], ["Ba", "2a", 0.5906, 0.3711, 0.2899], ["P", "2a", 0.091, 0.3999, 0.6072], ["P", "2a", 0.3821, 0.1611, 0.9825], ["P", "2a", 0.4149, 0.8465, 0.2823], ["P", "2a", 0.7582, 0.3464, 0.6189], ["P", "2a", 0.8024, 0.0477, 0.1854], ["O", "2a", 0.1966, 0.4483, 0.1984], ["O", "2a", 0.2381, 0.2337, 0.6443], ["O", "2a", 0.2753, 0.0048, 0.4737], ["O", "2a", 0.3237, 0.2132, 0.8508], ["O", "2a", 0.3558, 0.3296, 0.0324], ["O", "2a", 0.4159, 0.0475, 0.2714], ["O", "2a", 0.5743, 0.3544, 0.4882], ["O", "2a", 0.5945, 0.2641, 0.8328], ["O", "2a", 0.6101, 0.1166, 0.0546], ["O", "2a", 0.7609, 0.166, 0.6845], ["O", "2a", 0.8145, 0.1231, 0.2905], ["O", "2a", 0.8112, 0.5, 0.7049], ["O", "2a", 0.9367, 0.3012, 0.6159], ["O", "2a", 0.9699, 0.0834, 0.1843], ["O", "2a", 0.9908, 0.4439, 0.4748]], "relaxed_in": "r²SCAN", "starting_structure": "a measured one from the Crystallography Open Database"}, "ground_state": {"method": "r²SCAN", "program": "dft", "energy_above_hull_meV_per_atom": 6, "magnetic_order": "none"}, "notes_on_the_results": {"notes": ["The longitudinal e is largest in size along (x, y, z) = (−0.12, 0.00, 0.99), at −0.32 C/m². Of that, +0.20 comes from the electrons with the atoms held, and −0.52 from the atoms' shifts.", "The coupling k² of a plate's longitudinal thickness vibration is too unsure to count as a result, since a strain or a vibration is so soft that a small error in its stiffness would change it by more than a quarter. A shear thickness vibration's k² is too unsure to count as a result, since a small error in the forces would change it by more than a quarter.", "In a film that its substrate holds in the plane, the transverse coefficient e₃₁,f, which is the charge on its faces for a stretch in the plane, is up to 0.36 C/m² in size, with the film's normal along (x, y, z) = (−0.90, 0.00, 0.43). With that normal, e₃₁,f is −0.36 C/m² for a stretch along (x, y, z) = (0.43, 0.00, 0.90), against +0.25 for one across that. Of the −0.36, +0.07 comes from the electrons with the atoms held, and −0.43 from the atoms' shifts. Its square over the permittivity is too unsure to count as a result, since a small error in the forces would change that by more than a quarter.", "The strain coefficients d are too unsure to count one by one, since together they would change by more than a quarter with C₁₁, C₂₂, … C₆₆ each 1 GPa stiffer and the vibrations stiffer by their likely error. Most of that change comes from the vibrations, the lowest of which is at 48 cm⁻¹. So stiffened, the largest longitudinal d would be 7.4 pC/N, a plate's largest voltage coefficient g would be 114 mV m/N and the largest shear coefficient would be 12.8 pC/N. The hydrostatic coefficient, which is the polarisation that an equal pressure on all sides gives, is less sensitive, and is 2.9 pC/N in size.", "Those oversensitive figures came out as follows: the longitudinal k² 2.8%, the shear k² 6.0%, e₃₁,f²/ε 2.1 GPa, the largest longitudinal d 10.7 pC/N, a plate's largest g 155.2 mV m/N and the largest shear coefficient 18.8 pC/N."]}, "run_times": {"this_property": ["r²SCAN DFPT Γ-point phonons, permittivity and Born charges with their ground state (46 atoms, 18 k-points, further k-points of its own for the field's response): 4.6 min on 16 vCPUs (AMD EPYC).", "r²SCAN single point with Berry-phase polarisation, 9 runs (46 atoms, 36 k-points): 30 to 73 s each on 16 vCPUs (Intel Xeon), summing to 7.0 min.", "Together these used 3.1 vCPU-hours."]}}